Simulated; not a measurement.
{"step": "Rh(C2H4)2(Cp)* → Rh(C2H4)(Cp)* + C2H4*", "covered_by": "NH*, 14 in the cell, or 7.9 a nm²", "abbreviations": {"Cp": "cyclopentadienyl, C5H5"}, "face": "Rh(211)", "about": "Part of a network of reactions for the thermal atomic layer deposition of Rh on itself. The slab was cut from the crystal at rev-vdW-DF2's lattice (a = 3.811 Å), and is 8.4 Å thick, with its lowest 50% of atoms held. It has (111) terraces three atoms wide, between (100) steps. In rev-vdW-DF2's tests of this slab with Cl, CO and an adatom, a finer k-mesh than the energies' moved an energy of adsorption by up to 0.02 eV (1.3%), a wider cell (where the site was the same) by 0.006 eV (0.4%), and more held layers by 0.03 eV (1.7%), where the percentages are of those energies' mean size. The clean slab has no moment in rev-vdW-DF2, but r²SCAN+rVV10 has a magnetic state that is 2 meV an atom lower, which isn't used.", "method": "Plane-wave PAW DFT in our DFT code. rev-vdW-DF2 made the structures and vibrations, from starts that learned potentials proposed, and r²SCAN+rVV10, optB88-vdW and RPBE are single points on those structures. optB88-vdW is close kin to rev-vdW-DF2, so their agreement shows little. RPBE has no dispersion, so it binds large fragments too weakly, to the slab and to each other. A star marks what is adsorbed. Energies are electronic, with no zero-point energy unless they say so. PET-MAD ran with D3 dispersion. The slab is Rh120, with its lowest 60 atoms held, in a cell of 1.78 nm² by 27.5 Å, with a dipole correction. Its k-mesh is 2×2 shifted for structures and 2×2 shifted for energies, which are extrapolated from a Gaussian smearing of 0.2 eV. Each energy had a search for lower electronic states. rev-vdW-DF2's also tested for a magnet, and the other methods have spin only where it found one. In a bond or a structure the slab's atoms are marked (s) and the layer's (l), and z is from the slab's highest atom under the layer alone. Atoms count as bonded within 1.22 times the sum of their covalent radii plus 0.1 Å, and hollows of different stacking aren't told apart. Wavenumbers are with the slab held still, so by the reduced mass the stretch of a bond to one of its atoms is too low, by up to about half where that atom is much the lighter. The layer is held still too, so the stretch of a heavy atom's bond to one of its light atoms can be several times too low. The layer's copies are spectators, and whatever the equation names is added to them. Every structure has that same count, which stay whole on the slab but are arranged anew, and its energy is taken against the layer alone, as its own search arranged it, which needn't be the lowest way. What is added can squeeze the spectators into the rest of a small cell, which can cost more than on a wide face at this coverage. Only a metal atom that is added, bare or in a complex, may bond to spectators, and not if one of its ligands is their like. Any other bond to one counts as another species, and so as another step. Whether such a layer would form, or last at a process's temperature, isn't tested here. Each reactant and product is at its lowest found, in a cell of its own with the whole layer. But Rh(C2H4)2(Cp)* was sought by landing the free molecule, so a lower form may lie behind a barrier. A path may pass through such a form, and the values still count from the given one.", "the_layer_alone_in_rev-vdW-DF2": {"copies_by_their_bonds": {"N to 3 Rh": 10, "N to 4 Rh": 4}}, "search": "The learned potential PET-MAD began 32 scans, tried tops in 64 further arrangements of the spectators, and refined the lowest. DFT tried 2 of its lowest paths, and a lower one may exist. Moves between sites, of the spectators too, are taken to be faster than the step.", "known_errors": ["Against 15 barriers of small molecules on Ru, Rh, Ir and NiAl, derived from measurements (three are those of functionals that match molecular beams, one of them RPBE), the mean absolute error was 0.41 eV (46% of the mean size) in rev-vdW-DF2, 0.50 (55%) in r²SCAN+rVV10, 0.35 (39%) in optB88-vdW and 0.16 (18%) in RPBE. On average rev-vdW-DF2 put the 7 from the gas 0.56 eV (77%) too low, the 5 splittings on the surface 0.29 eV (31%) too low and the 3 recombinations 0.28 eV (22%) too high. In rev-vdW-DF2, 29 differences between them of over 0.2 eV (0.87 on average) were 58% off, and 86% had the right sign. So rev-vdW-DF2 missed our pass mark (0.2 eV and 25%, with differences under 50% off and 85% right in sign). RPBE met it. Trends between faces are barely tested. No measured case had a halogen, a precursor or a large ligand, or was on Mo or a silicide.", "In all 26 whole reactions that were checked against tabulated enthalpies (of metal halides, carbonyls and RuO₄), all four methods put the way from the gaseous precursor to the film too far uphill, by a mean 1.6 to 1.9 eV a molecule (47% to 57% of the mean size). Their spread doesn't show this error, and how it's shared among the steps is unknown.", "That check is of clean faces. Among spectators only two values were checked, water's binding among O on Ru and CO's barrier to burning among O on Rh (with 0.44 of a layer, against the measured 0.5), and the mean absolute error was 0.18 eV (20% of the mean size) in rev-vdW-DF2, 0.33 (37%) in r²SCAN+rVV10, 0.18 (21%) in optB88-vdW and 0.27 (30%) in RPBE. These are too few for a pass.", "A lower arrangement may exist. A fragment that is no step's reactant has seldom had such a start.", "Of 161 random states and tops on covered faces, a search twice as long from another seed found one lower by over 0.1 eV for 29 (18%), by 1.12 eV at most, and only a higher one for 25. It found one for 1 of the 2 that had none.", "In 14 random cases with no spin in the narrower cells, VASP's r²SCAN+rVV10 gave the saddles' heights over their two ends within 0.008 eV of this program's on average (1.0% of their mean size), and 0.04 eV at worst."], "outcome": "The top is a saddle that was converged on DFT's forces, with a negative curvature along its mode. DFT relaxations from its two sides gave the structures before and after it. Those could stop at 0.05 eV/Å, so either may be a shelf and no true minimum.", "top_above_the_reactants_eV": {"covered": {"rev-vdW-DF2": 0.94, "r²SCAN+rVV10": 0.61, "optB88-vdW": 1.04, "RPBE": 2.7, "range": "2.09 eV, 158% of their mean size (0.43 eV without RPBE)"}}, "top_above_the_free_molecule_eV": {"covered": {"rev-vdW-DF2": 0.08, "r²SCAN+rVV10": -0.46, "optB88-vdW": -0.01, "RPBE": 3.0, "range": "3.46 eV, 390% of their mean size (0.54 eV without RPBE)", "signs": "differ"}}, "rates": {"about": "By transition-state theory, at kT/h over the highest in free energy of the top and the two sides, with no tunnelling, diffusion or count of equivalent paths. Where two fragments meet, a constant is per site, and is to be multiplied by both coverages. The adsorbate's atoms vibrate harmonically on a rigid slab, with imaginary modes and those under 50 cm⁻¹ raised to that, which understates the entropy of what is loosely bound. They leave out the layer's own vibrations and the entropy of its arrangements. The products apart have no energy here, so no rise to them is counted.", "°C": [200, 300, 400], "forward": {"rev-vdW-DF2_zero_point_change_to_the_top_eV": -0.11, "rev-vdW-DF2_prefactor_over_the_top_at_300_°C_per_s": "3.4e+10", "log10_rate_constant_per_s": {"rev-vdW-DF2": [1.7, 3.3, 4.4], "r²SCAN+rVV10": [5.2, 6.1, 6.8], "optB88-vdW": [0.6, 2.4, 3.6], "RPBE": [-17.1, -12.2, -8.8], "range": [22.3, 18.3, 15.6], "range_without_RPBE": [4.6, 3.7, 3.2]}}, "from_the_gas": {"about": "Of an ideal gas that is trapped at every collision, and then either leaves or takes this step, on 15 sites a nm². It assumes a free way to where the path begins, which may be a ready hole in the layer, so the real chance may be orders of magnitude lower.", "collisions_per_site_and_s_at_10_Pa": [5400.0, 4900.0, 4500.0], "log10_chance_per_collision_if_the_way_in_is_free": {"rev-vdW-DF2": [-7.6, -7.4, -7.3], "r²SCAN+rVV10": [-1.9, -2.8, -3.3], "optB88-vdW": [-6.7, -6.7, -6.7], "RPBE": [-38.8, -33.2, -29.2], "range": [36.9, 30.4, 25.9], "range_without_RPBE": [5.7, 4.6, 4.0]}}}, "in_rev-vdW-DF2": {"apart": {"Rh(C2H4)2(Cp)*": "it lies clear of the slab"}, "along_the_path": {"before": {"eV_against_the_top_on_the_structures_mesh": -0.02, "parting_Rh1–C11_Å": 2.23, "bonded": "Rh to 5 Rh; C to 1 Rh (×5)"}, "top": {"eV_against_the_top_on_the_structures_mesh": 0.0, "parting_Rh1–C11_Å": 2.36, "bonded": "Rh to 5 Rh; C to 1 Rh (×6)"}, "after": {"eV_against_the_top_on_the_structures_mesh": -0.19, "parting_Rh1–C11_Å": 2.92, "bonded": "Rh to 5 Rh; C to 1 Rh (×6)"}}, "at_the_top": {"bonds_to_the_slab_Å": {"Rh1–Rh(s)": [2.65, 2.69, 2.72, 2.79, 2.85], "C8–Rh(s)": [2.1], "C11–Rh(s)": [2.54], "C16–Rh(s)": [2.11], "C18–Rh(s)": [2.12], "C20–Rh(s)": [2.22], "C22–Rh(s)": [2.2]}, "own_bonds_Å": {"Rh1–C2": 2.21, "Rh1–C5": 2.16, "C2–C5": 1.4, "Rh1–C11": 2.36, "C8–C11": 1.44, "Rh1–C14": 2.2, "C14–C16": 1.5, "C16–C18": 1.49, "C18–C20": 1.47, "C14–C22": 1.51, "C20–C22": 1.43}, "bader_charge_e": -0.42, "bader_charges_e": {"Rh1": 0.27, "C2": -0.11, "C5": -0.09, "C8": -0.11, "C11": -0.11, "C14": -0.08, "C16": -0.08, "C18": -0.07, "C20": -0.11, "C22": -0.08}, "work_function_eV": {"the_layer_alone": 3.48, "with_it": 3.57}, "wavenumbers_cm-1": "105i 88 106 116 125 130 144 182 194 223 231 258 295 306 334 370 407 423 457 554 595 605 646 731 732 737 772 809 827 846 855 865 886 889 898 916 930 938 945 976 998 1031 1048 1120 1170 1185 1197 1215 1218 1234 1307 1330 1385 1402 1429 1470 2869 2952 2962 3000 3004 3009 3020 3030 3061 3080 3086 3088 3140", "to_the_nearest_spectators_Å": ["H7–H(l) 1.86", "H3–H(l) 2.03", "H17–H(l) 2.10"], "structure_Å": "Rh1 0.00 0.00 0.71; C2 -0.17 -1.80 1.98; H3 0.01 -2.71 1.39; H4 -1.08 -1.81 2.58; C5 0.92 -1.02 2.38; H6 0.86 -0.42 3.30; H7 1.93 -1.28 2.07; C8 -2.96 0.79 1.89; H9 -3.62 1.66 1.99; H10 -3.44 -0.16 2.18; C11 -1.57 0.95 2.20; H12 -1.16 0.29 2.97; H13 -1.23 1.99 2.29; C14 1.28 1.55 1.60; H15 0.86 1.47 2.62; C16 1.10 2.95 1.11; H17 0.12 3.41 1.30; C18 2.31 3.73 1.54; H19 2.15 4.58 2.22; C20 3.34 2.73 1.85; H21 4.25 2.97 2.41; C22 2.78 1.42 1.72; H23 3.24 0.55 2.20; Rh(s) 0.15 -1.48 -1.72; Rh(s) -0.39 1.14 -1.70; Rh(s) 1.98 0.23 -1.02; Rh(s) -1.90 -1.82 -0.21; Rh(s) -2.47 0.73 -0.16; Rh(s) 1.46 2.90 -0.96; Rh(s) 3.33 4.56 -0.12; Rh(s) 3.80 1.92 -0.17; H(l) 3.49 -2.26 1.78; H(l) 1.32 -4.18 0.91; H(l) -1.04 5.04 0.66"}}, "notes": ["On the clean face's lowest proposed path DFT found no saddle, as it only falls towards the products, so there is no top to compare.", "Rh(C2H4)2(Cp)* is bound differently on the clean face (Rh to 5 Rh; C to 1 Rh (×5)), so the two faces' values are of unlike states.", "In RPBE the reactant lies above the free molecule at this structure, so barriers and rates from that state mean little there."], "doubts": ["The barrier to getting through the layer from the gas has no estimate here, and may be what limits this step.", "Some of these results are doubtful; see the notes after them."], "notes_on_the_results": {"doubts": ["Rh(C2H4)2(Cp)* on the clean face has a ring that lies on the slab, and holds its Rh by only one carbon, so it's well on the way to splitting.", "In rev-vdW-DF2 3 of 4 starts of Rh(C2H4)2(Cp)* on the clean face didn't stay as they were. The lowest of those became Rh(C2H4)* + (Cp)* + C2H4*, 1.59 eV below the given state, which may be short-lived."]}, "run_times": ["a search for a fragment's layers with the learned potential PET-MAD (200 atoms): 6,459 s on 16 vCPUs (Intel Xeon).", "anneals by molecular dynamics, and relaxations with a learned potential, and not DFT (148 atoms): 104 s on one shared H100.", "relaxations with a learned potential, and not DFT (148 atoms): 1 s on one shared H100.", "rev-vdW-DF2 relaxation of a slab in our DFT code, 5 runs (148 atoms): 178 to 240 s each on 16 vCPUs (AMD EPYC).", "rev-vdW-DF2 single point on a slab in our DFT code, with a search for lower electronic states, 4 runs (148 to 171 atoms): 104 to 1,255 s each on 16 vCPUs (AMD EPYC, Intel Xeon).", "a search for a fragment's poses with the learned potential PET-MAD (143 atoms): 2,230 s on 16 vCPUs (AMD EPYC).", "a search for a step's saddles with the learned potential PET-MAD, 2 runs (143 to 171 atoms): 1,443 to 4,733 s each on 16 vCPUs (AMD EPYC).", "a search for a fragment's poses among spectators with the learned potential PET-MAD (171 atoms): 2,550 s on 16 vCPUs (AMD EPYC).", "rev-vdW-DF2 search for a saddle and its ends in our DFT code, with the learned potential PET-MAD choosing the steps (171 atoms): 2,384 s on 16 vCPUs (AMD EPYC).", "r²SCAN+rVV10 single point on a slab in our DFT code, with a search for lower electronic states, 2 runs (148 to 171 atoms): 378 to 662 s each on 16 vCPUs (Intel Xeon).", "optB88-vdW single point on a slab in our DFT code, with a search for lower electronic states, 2 runs (148 to 171 atoms): 132 to 139 s each on 16 vCPUs (AMD EPYC, Intel Xeon).", "RPBE single point on a slab in our DFT code, with a search for lower electronic states, 2 runs (148 to 171 atoms): 94 to 127 s each on 16 vCPUs (AMD EPYC).", "rev-vdW-DF2 force constants of an adsorbate by finite differences in our DFT code, 4 runs (171 atoms): 1,747 to 6,254 s each on 16 vCPUs (AMD EPYC, Intel Xeon)."]}